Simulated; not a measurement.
{"formula": "BaZn2Si2O7", "space_group": "Cmcm", "property": "point defect", "of": {"defect": "F on O's site", "site": ["O", "16h", 0.1317, 0.3104, 0.5445]}, "method": {"name": "HSE06 supercell at one k-point, with the atoms held where r²SCAN left them after a search in PBEsol, and corrected for its size", "program": "VASP 6.6.1, with our DFT code for the band gap and the permittivities, and pydefect 0.10.1 for the correction", "known_error": "Twenty donors' levels were 0.13 eV from measured ones on average, but the eight deeper than 0.1 eV were 0.3 off and the worst 1.2."}, "notes": ["Charges from +1 to −1 were calculated, in a supercell of 72 atoms whose images lie 10.1 Å apart. There, at one mean-value k-point, away from Γ, VASP relaxed twelve defect structures with PBEsol, and then, with r²SCAN, the best at each charge that the defect held. A relaxation stops, often at its first step in the second functional, once it is predicted to gain under 4 meV more in the first or 8 meV in the second, and that gain is counted. One that runs out of steps may have up to 50 meV left. The size correction (after Kumagai and Oba) uses a static permittivity of 8.1 to 10.4 by axis. Of three sites it is on the one that is lowest at a charge of +1, by 0.54 and 1.29 eV in PBEsol. Its other charges were started only there, and on another site its levels may differ.", "The remaining notes are on the crystal's structure and ground state.", "The gap in r²SCAN is typically 20 to 30% too narrow, by our tests."], "caution": "Some of these results are doubtful; see the notes after them.", "values": {"host_band_gap_eV": 5.27, "stable_charges": [1, -1], "transition_levels": [{"charges": "+1/-1", "above_valence_band_eV": 4.53, "below_conduction_band_eV": 0.74}]}, "structure": {"cell": {"a": 12.96, "b": 7.838, "c": 6.625}, "sites": [["Ba", "4c", 0, 0.2335, 0.25], ["Zn", "8e", 0.2747, 0, 0], ["Si", "8g", 0.1187, 0.7962, 0.25], ["O", "4c", 0, 0.881, 0.25], ["O", "8g", 0.1929, 0.9663, 0.25], ["O", "16h", 0.1317, 0.3104, 0.5445]], "relaxed_in": "r²SCAN", "starting_structure": "a calculated one from the Materials Project"}, "ground_state": {"method": "r²SCAN", "program": "our DFT code", "energy_above_hull_meV_per_atom": 0, "magnetic_order": "none"}, "notes_on_the_results": {"notes": ["VASP then ran HSE06 on four of the defect's structures and on the perfect cell, with the atoms held. Those are the states that were stable in r²SCAN or might become so, and the hybrid hasn't tested any other charge. The valence-band top is the perfect cell's highest level, moved by r²SCAN's step from its k-point to the true top, and the gap of 5.3 eV is HSE06's by our DFT code.", "As the Fermi level rises through the gap, the defect's charge goes from +1 to −1. (+1/−1) lies 4.53 eV above the valence-band top and 0.74 eV below the conduction-band bottom. It takes more than one electron at once (negative U), and there the charge 0 lies 0.67 eV higher by a hydrogen-like estimate.", "Counting from the valence-band top, the study from r²SCAN's energies, in the same gap, has (+1/−1) at 4.40 eV.", "At a charge of +1, it has 1 Si at 1.64 Å, where O had 1 Si at 1.61 Å and 1 Zn at 1.94 Å (of which 1 Zn is now 2.52 Å away). At a charge of −1, it has 2 Ba at 2.55 to 2.70 Å, 2 Si at 2.60 to 2.70 Å, 5 O at 2.60 to 3.08 Å and 2 Zn at 2.75 to 3.02 Å, where O had 1 Si at 1.61 Å, 1 Zn at 1.94 Å, 1 O at 2.65 Å and 1 Ba at 2.66 Å, and lies 2.1 Å off the site.", "At a charge of −1 it has moved so far that it is really an interstitial beside a vacancy. Only the nearest neighbours are listed, so longer bonds may be left out.", "HSE06 often makes so wide a gap too narrow, by a few tenths of an eV or, in the widest, by over 2 eV, so levels may lie further from one edge or both than is given, and one just inside the true gap may be missed.", "The remaining notes are on the crystal's structure and ground state.", "The crystal's relaxation began in space group Cmc2_1 with 24 atoms in the primitive cell, and ended within 0.03 Å of the higher symmetry of space group Cmcm."]}, "run_times": {"this_property": ["Our DFT code, r²SCAN single point (24 atoms, 36 k-points): 12 s on 4 vCPUs (AMD EPYC).", "Our DFT code, HSE06 single point with band energies (24 atoms, 3×3×3 k-mesh, bands at 1 k-point): 62 s on 16 vCPUs (AMD EPYC).", "Our DFT code, r²SCAN single point with band energies (24 atoms, 64 k-points, bands at 4 k-points): 19 s on 4 vCPUs (AMD EPYC).", "Our DFT code, r²SCAN DFPT Γ-point phonons, permittivity and Born charges with their ground state (24 atoms, 36 k-points, further k-points of its own for the field's response): 44 s on 16 vCPUs (AMD EPYC).", "pydefect, finite-size charge corrections, 16 runs: 2 to 4 s each on 4 vCPUs (AMD EPYC), summing to 45 s.", "Its runs, timed or not, include those on the perfect crystal, and the semilocal search for the defect's structures."]}}